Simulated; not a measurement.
{"property": "core-level binding energies and their shifts (XPS)", "surface": "hydroxylated α-Al₂O₃(0001), with 15.3 bridging OH per nm²", "species": "What this step leaves on the surface.", "step": "First ligand exchange, on hydroxylated α-Al₂O₃(0001), with 15.3 bridging OH per nm²: MoF₆ binds at O–H and loses F as HF", "equation": "O–H* + MoF₆ → O–MoF₅* + HF", "notation": "A star marks what is bound to the surface.", "molecules": ["MoF₆, molybdenum hexafluoride", "HF, hydrogen fluoride"], "structure_from": "r²SCAN+rVV10 in our DFT code relaxed it, after a search with a learned potential. In that functional the step's energy is -0.72 eV, where a negative one is downhill. That doesn't show that the step occurs, and the product may have lower forms.", "series": ["Core levels after a step on several surfaces: MoF₆ binds at X–H and loses F as HF, changing the surface", "Core levels after a step on hydroxylated α-Al₂O₃(0001), with 15.3 bridging OH per nm²: MF₆ binds at O–H and loses F as HF, changing the central atom M", "Core levels after a step on hydroxylated α-Al₂O₃(0001), with 15.3 bridging OH per nm²: MoF₆ loses one F after another, the first as it arrives from the gas, changing the number of ligands already lost"], "slab": "The slab was cut from the bulk crystal, with 4 Al–O₃–Al layers, of which the lowest is held. Each outer Al was replaced by three H. Its back is bare and relaxed. Here its cell has 49 Al, 84 O, 20 H, Mo and 5 F in all, on 1.37 nm², which makes 0.73 of the added species per nm².", "definition": "A binding energy is the energy that takes one electron out of that atom's core shell, with the other electrons relaxed and the nuclei held, as in the main line of an X-ray photoelectron spectrum (XPS). It counts from the clean face's vacuum level, with the substrate's own lines held where they are on the clean face, as spectra are aligned in practice. A measured spectrum counts from the sample's Fermi level, and so lies several eV lower, so it's the distances between the lines here, the substrate's included, that compare with one. A shift is this line less the other, so that a positive one is a higher binding energy. Its initial-state part is the change in the depth of the shell's Kohn–Sham level without a hole, and its final-state part is the rest, which is negative where the hole is better screened. Satellites, multiplets and vibrations are left out.", "method": "Plane-wave PAW DFT in VASP 6.6.1, in r²SCAN, HSE06 and PBEsol, all on that one structure, with a cutoff of 450 eV, real-space projectors, Gaussian smearing of 0.05 eV, the Γ point, and the Coulomb kernel cut off across the vacuum. The PAW files are Al_GW, O, H, Mo_sv and F. Each energy is the difference of two self-consistent total energies, with and without the hole (ΔSCF). The hole is spherical and has no spin, and the rest of the core is frozen. The runs have no spin. The electron leaves the slab. Our own classical correction turns the thin slab, with a hole in every cell, into a thick solid with one hole. It treats the hole as a charge in a layered dielectric (after Komsa and Pasquarello, Phys. Rev. Lett. 110, 095505, 2013), whose permittivity is the slab's own answer to a field in r²SCAN. With a hole the bands' fillings are held, with few or no empty bands, so VASP's warnings of too few bands and of their order are expected. The energy is minimised until a step gains under 3 meV, or for at most 16 steps (twice, if those still gain over 30), in PBEsol from the ground state's orbitals, and then in each other functional from the last one's. That aims at the state which grows out of the ground state, though where the hole pulls an empty level down, electrons can drift into it. Charges are Bader's, from critic2, and count the hole's own. They're only a rough guide to a shift, since a hole makes its atom's basin swell, and the border between two atoms of one element moves easily. So a species' gain of Bader electrons overstates what the hole draws from the slab, most of all where its atom is bonded to the surface. A bond here is a distance within about 0.4 Å of the sum of two covalent radii.", "scale": "", "known_errors": "Our lab check was on OH, water and small molecules on oxides, half of them on TiO₂. r²SCAN missed 14 measured shifts between two lines of one element in one sample by 0.30 eV on average, or 11% of their mean size (HSE06 by 0.31 eV and PBEsol by 0.29 eV), and by 1.1 at most, and had the right sign in 14 of the 14 of 0.2 eV or more. It missed 4 distances between lines of unlike elements by 0.34 eV on average, or 0.16% (HSE06 by 0.26 eV and PBEsol by 0.53 eV), and by 0.5 at most. That met our own marks. It had no case like this one, with such a species on this sort of substrate, so these values' errors may be larger. A transition metal's own line in a compound is less sure: r²SCAN missed 6 measured shifts of Ti, Cr, Fe and Co between gases by 0.45 eV on average, or 18% (HSE06 by 0.30 eV). The scale of Mo and Al is set in a metallic crystal, and carries over to other materials less well. On such scales r²SCAN's binding energies of gases were off from measurements by -0.1 to +0.1 eV for Sn, -1.2 to -0.3 eV for Ti, -1.1 to -0.3 eV for Cr, +0.3 to +0.4 eV for Fe and +0.2 to +0.9 eV for Co (at most 0.3%), and no other element was tested. A distance between such a line and another element's has that error too, and shifts between like compounds should be surer. On the molecules by which we chose the PAW files, r²SCAN's shifts differed on average from those of all-electron PySCF, whose whole core relaxes, by 0.17 eV for Mo (3%; 4 molecules; 0.04 eV in the final-state part alone), 0.03 eV for F (3%; 8 molecules; 0.01 eV in the final-state part alone), 0.03 eV for O (2%; 8 molecules; 0.05 eV in the final-state part alone) and 0.15 eV for Al (6%; 6 molecules; 0.09 eV in the final-state part alone). In tests on a few insulators and semiconductors, a line moved by 0.03 eV on average and 0.16 at most with the holes twice as far apart, at the same coverage (21 holes, in PBEsol); by 0.03 eV on average and 0.10 at most with a thicker slab (9 holes, in PBEsol); by 0.01 eV on average and 0.08 at most with a finer k-mesh (15 holes, in PBEsol); by 0.03 eV on average and 0.13 at most with a cutoff of 600 eV and exact projectors (9 holes, in r²SCAN). Between our thin slabs of one compound, the distance of the substrate's own lines from each other varies by up to about 0.4 eV (0.7 in SrTiO₃). No shift of a surface species from a free molecule was checked against measurements, and such a one also has the error of the face's vacuum level. The lines are for this coverage, and include the field of the species in the other cells. In three PBEsol tests outside metals, a quarter of the coverage moved a line by 0.14 to 0.37 eV, or 14 to 27% of the species' change to the vacuum level. A line also depends on its structure: bonds 0.02 Å shorter moved one molecule's Hf 4f by 0.22 eV.", "substrate": {"about": "Its own lines are of a hole on one atom near the clean slab's middle, which is only 4 Å under its outermost atoms, moved by their initial-state shifts to the mean of that element's atoms there.", "binding_energy_eV": {"Al 2p3/2": {"r²SCAN": 77.52, "HSE06": 77.42, "PBEsol": 77.28}, "O 1s": {"r²SCAN": 534.24, "HSE06": 534.16, "PBEsol": 534.34}}, "standard_deviation_of_those_atoms'_levels_in_r²SCAN_eV": {"Al": 0.13, "O": 0.04}, "electronic_permittivity_in_the_slab's_middle_in_r²SCAN": 3.2, "change_of_the_vacuum_level_from_the_clean_face's_in_r²SCAN_eV": 1.43}, "lines": [{"line": "Mo 3d5/2", "atom": "Mo1", "which_is": "Mo in F5Mo, bonded to 5 F, and to O of the surface", "atoms_like_it_with_itself": 1, "bond_lengths_ang": {"F": [1.84, 1.88, 1.88, 1.88, 1.89], "surface O": [1.76]}, "height_over_the_clean_face's_outermost_heavy_atom_ang": 2.4, "binding_energy_eV": {"r²SCAN": null, "HSE06": null, "PBEsol": null}}, {"line": "F 1s", "atom": "F2", "which_is": "F in F5Mo, bonded to Mo", "atoms_like_it_with_itself": 1, "bond_lengths_ang": {"Mo": [1.88]}, "height_over_the_clean_face's_outermost_heavy_atom_ang": 4.2, "rerun": "So r²SCAN and HSE06 were run again from r²SCAN's own ground state, which stops sooner, with less of that transfer, and those are the values here. Where a transfer is real, the first value may be the better one. PBEsol's correction for the images takes the new dipole too. At first r²SCAN gave 688.55 eV.", "doubt": "Its energy was slow to settle, probably as electrons drifted into a level that the hole pulls down. So every functional's value may include some or all of that transfer, and a measured line may be split, or lie higher. The hole draws much of an electron from the slab, although it lies over 4 Å above the surface. That state may be weak in a spectrum, whose main line would then lie higher.", "binding_energy_eV": {"r²SCAN": 688.7, "HSE06": 688.78, "PBEsol": 688.65}, "shifts": [{"from": "free MoF6's F bonded to Mo", "eV": {"r²SCAN": -4.44, "HSE06": -4.43, "PBEsol": -4.44}, "initial-state_part_in_r²SCAN_eV": -3.25, "final-state_part_in_r²SCAN_eV": -1.19}], "in_r²SCAN": {"bader_charge_without_and_with_the_hole_e": [-0.6, 0.05], "species'_gain_of_bader_electrons_with_the_hole": 0.43, "correction_for_the_hole's_images_already_included_eV": 2.58}}, {"line": "F 1s", "atom": "F3", "which_is": "F in F5Mo, bonded to Mo", "atoms_like_it_with_itself": 4, "bond_lengths_ang": {"Mo": [1.88]}, "hydrogen_bonds": ["accepted from O, 1.93 Å from the H"], "height_over_the_clean_face's_outermost_heavy_atom_ang": 2.5, "rerun": "So r²SCAN and HSE06 were run again from r²SCAN's own ground state, which stops sooner, with less of that transfer, and those are the values here. Where a transfer is real, the first value may be the better one. PBEsol's correction for the images takes the new dipole too. At first r²SCAN gave 689.66 eV.", "doubt": "Its energy was slow to settle, probably as electrons drifted into a level that the hole pulls down. So every functional's value may include some or all of that transfer, and a measured line may be split, or lie higher. ", "binding_energy_eV": {"r²SCAN": 689.87, "HSE06": 689.91, "PBEsol": 689.82}, "shifts": [{"from": "free MoF6's F bonded to Mo", "eV": {"r²SCAN": -3.27, "HSE06": -3.3, "PBEsol": -3.28}, "initial-state_part_in_r²SCAN_eV": -2.25, "final-state_part_in_r²SCAN_eV": -1.02}], "in_r²SCAN": {"bader_charge_without_and_with_the_hole_e": [-0.62, 0.03], "species'_gain_of_bader_electrons_with_the_hole": 0.27, "range_of_the_like_atoms'_initial-state_shifts_from_this_one_eV": [-0.22, 0.06], "correction_for_the_hole's_images_already_included_eV": 2.46}}, {"line": "O 1s", "atom": "O4", "which_is": "surface O bonded to Al, and to Mo of the species", "atoms_like_it_with_itself": 1, "bond_lengths_ang": {"Al": [2.01], "species Mo": [1.76]}, "height_over_the_clean_face's_outermost_heavy_atom_ang": 0.6, "rerun": "So r²SCAN and HSE06 were run again from r²SCAN's own ground state, which stops sooner, with less of that transfer, and those are the values here. Where a transfer is real, the first value may be the better one. PBEsol's correction for the images takes the new dipole too. At first r²SCAN gave 535.72 eV.", "doubt": "Its energy was slow to settle, probably as electrons drifted into a level that the hole pulls down. So every functional's value may include some or all of that transfer, and a measured line may be split, or lie higher. ", "binding_energy_eV": {"r²SCAN": 536.0, "HSE06": 536.15, "PBEsol": 535.97}, "shifts": [{"from": "the substrate's own line", "eV": {"r²SCAN": 1.76, "HSE06": 1.99, "PBEsol": 1.63}, "initial-state_part_in_r²SCAN_eV": 2.68, "final-state_part_in_r²SCAN_eV": -0.92}], "in_r²SCAN": {"bader_charge_without_and_with_the_hole_e": [-1.01, -0.69], "correction_for_the_hole's_images_already_included_eV": 2.35}}, {"line": "Al 2p3/2", "atom": "Al5", "which_is": "surface Al bonded to 5 O", "atoms_like_it_with_itself": 1, "bond_lengths_ang": {"O": [1.79, 1.84, 1.85, 1.86, 1.92]}, "height_over_the_clean_face's_outermost_heavy_atom_ang": -1.4, "binding_energy_eV": {"r²SCAN": 78.09, "HSE06": 78.03, "PBEsol": 77.85}, "shifts": [{"from": "the substrate's own line", "eV": {"r²SCAN": 0.57, "HSE06": 0.61, "PBEsol": 0.57}, "initial-state_part_in_r²SCAN_eV": 0.39, "final-state_part_in_r²SCAN_eV": 0.18}], "in_r²SCAN": {"bader_charge_without_and_with_the_hole_e": [2.5, 2.97], "correction_for_the_hole's_images_already_included_eV": 2.12}}], "agreement_of_the_functionals": {"shifts_whose_sign_they_agree_on": 4, "shifts_whose_sign_they_disagree_on": 0, "their_mean_span": "0.11 eV, or 4% of the shifts' mean size"}, "clean_face's_top_atoms'_binding_energies_in_r²SCAN_eV": ["O bonded to H and 2 Al, 0.0 Å deep: 535.89", "Al bonded to 6 O, 0.9 Å deep: 77.47", "Al bonded to 6 O, 1.2 Å deep: 77.80", "O bonded to 4 Al, 2.2 Å deep: 534.48"], "structure": {"about": "In Å, with z along the outward normal. The atoms with lines are numbered, and the rest of the species and the slab's nearest atoms follow.", "cell_ang": [[12.576, 0.0, 0.0], [-6.288, 10.891, 0.0], [0.0, 0.0, 21.0]], "atoms": ["Mo1 0.00 0.00 0.00", "F2 -0.07 -0.04 1.87", "F3 1.75 -0.68 0.11", "O4 -0.04 -0.11 -1.75", "Al5 -1.69 0.73 -3.73", "F -0.66 -1.75 0.16", "F 0.68 1.70 0.11", "F -1.76 0.71 0.05", "O -3.21 1.16 -4.56", "O -1.15 -0.87 -4.45", "O -0.41 1.81 -4.51", "O -1.70 2.07 -2.43", "H -0.75 -2.68 -1.49", "O -2.73 -0.25 -2.45", "H -2.63 0.06 -1.54", "H 1.99 -1.72 -1.50", "H -1.76 1.96 -1.48", "Al 0.23 -1.42 -3.25", "H 2.92 0.41 -1.49", "H 1.21 1.99 -2.24", "O 1.77 -1.86 -2.43", "O -0.94 -2.50 -2.42", "Al -4.32 0.18 -3.26", "O 0.91 2.89 -2.40", "Al -0.63 3.28 -3.24", "O 2.65 0.66 -2.38", "O 1.30 -0.40 -4.45", "O -2.06 3.74 -4.51", "H -3.98 2.38 -2.36", "O -4.00 -1.25 -4.51", "Al -3.39 2.80 -5.39", "Al -2.48 -1.90 -5.36"]}, "run_times": ["the ground state of a slab in VASP, in PBEsol and then r²SCAN and then HSE06, with its answer to a field (159 atoms): 1,838 s on 16 vCPUs (AMD EPYC).", "a core hole of a slab in VASP, in PBEsol and then r²SCAN and then HSE06, 5 runs (159 atoms): 1,411 to 3,231 s each on 16 vCPUs (AMD EPYC).", "a core hole of a slab in VASP, in r²SCAN and then HSE06, 3 runs (159 atoms): 1,670 to 3,382 s each on 16 vCPUs (AMD EPYC, Intel Xeon)."]}